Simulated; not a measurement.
{"formula": "Ca(OH)2", "space_group": "P-3m1", "property": "the electronic and static permittivities, Born charges and optical vibrations at Γ", "method": {"name": "the dielectric response, starting from the crystal as relaxed in B3LYP", "program": "our DFT code", "run_in": "B3LYP", "as_run": ["Our DFT code calculated the response to a field and the vibrations at Γ by perturbation theory in B3LYP, for the relaxed crystal."], "by_quantity": ["birefringence: B3LYP, of the electrons alone, at long wavelengths; in size", "refractive index: B3LYP, of the electrons alone, at long wavelengths"], "in_general": "Perturbation theory gives the electronic permittivity and, except in most magnets, the Born charges. Where it can't take the ground state's functional, another stands in. Harmonic vibrations give the ions' part. Against measurements, r²SCAN's electronic permittivity was typically 5% off (HSE06's 2%), at worst 31% high or 66% low, and the top frequency 3%. Across 120 crystals, r²SCAN's static permittivity was typically 4% off below 20, and 21% above. Our DFT code gives the electrons' response and force constants. A repeat uses VASP. Our own scripts take slopes where runs give only forces or Berry phases, impose symmetry and sum rules, find the modes, and apply Gonze and Lee's formulas."}, "notes": ["Our DFT code calculated the response to a field and the vibrations at Γ by perturbation theory in B3LYP, for the relaxed crystal."], "values": {"electronic_permittivity": 2.36, "static_permittivity": 7.0, "refractive_index": 1.535, "birefringence": 0.039, "lowest_optical_vibration_at_Γ_in_cm⁻¹": 242, "highest_vibration_at_Γ_without_the_longitudinal_shift_in_cm⁻¹": 3832, "highest_vibration_at_Γ_with_the_longitudinal_shift_in_cm⁻¹": 3840}, "structure": {"cell": {"a": 3.624, "c": 5.108}, "sites": [["Ca", "1a", 0, 0, 0], ["O", "2d", "1/3", "2/3", 0.2242], ["H", "2d", "1/3", "2/3", 0.4119]], "relaxed_in": "B3LYP", "starting_structure": "a measured one from the Crystallography Open Database"}, "notes_on_the_results": {"notes": ["Electronic permittivity ε∞, with the ions held: 2.40 in the plane of a and b and 2.28 along c, with a mean of 2.36. Well below the gap and above the vibrations, the mean gives a refractive index of 1.535, and the birefringence is 0.039, with the lower index for a field along c.", "Born charges in e, as means over directions: Ca +2.22 (principal values +1.95, +2.36 and +2.36), O −1.43 (principal values −1.55, −1.55 and −1.20), H +0.32.", "Static permittivity, with the ions free and the cell held: 8.59 in the plane of a and b and 3.71 along c, with a mean of 6.97. Of the 4.61 that the ions add to the mean, 3.05 comes from the vibration at 276 cm⁻¹ (kinetic energy 55% O and 45% Ca), 1.08 from that at 392 cm⁻¹ (97% H) and 0.47 from that at 353 cm⁻¹ (51% O and 46% Ca). The polar vibrations' mean frequency, weighted by what each adds and taken over inverse squares, is 301 cm⁻¹.", "Optical vibrations at Γ, without the longitudinal shift, in cm⁻¹: 242 (×2), 276* (×2), 353*, 353, 392* (×2), 650 (×2), 3821, 3832*. Those marked * are infrared-active. The lowest one's kinetic energy is 99% O, and the highest one's 94% H. With the field that a long polar wave brings, the highest frequency in any direction is 3840 cm⁻¹."]}, "run_times": {"this_calculation": ["Our DFT code, B3LYP DFPT Γ-point phonons with their ground state (5 atoms, 240 k-points): 2.5 min on 16 vCPUs (AMD EPYC).", "Our DFT code, B3LYP single point (5 atoms, 48 k-points): 10 s on 16 vCPUs (AMD EPYC).", "Our DFT code, B3LYP DFPT permittivity and Born charges with their ground state (5 atoms, 48 k-points): 20 s on 16 vCPUs (Intel Xeon).", "Together these used 47 vCPU-minutes."]}}